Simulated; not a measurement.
{"formula": "K2Zn3ScF12", "space_group": "R-3m", "property": "relaxed structure and formation energy", "method": {"name": "r²SCAN", "program": "dft", "known_error": "On oxides and halides in our tests, it missed measured formation enthalpies by 0.07 eV per atom and volumes by 1% on average. Its competing phases and elements may have used any of our builds. Put on one zero, their energies agreed within 0.13 meV per atom in nine of ten, but about one magnetic run in fifty ended in another state."}, "notes": ["A learned potential took the relaxation's first steps, and DFT finished it. No distortion of lower symmetry was looked for, except any that an order of spins or orbitals brings, so the crystal may be unstable against one.", "The hull is built from a list of measured and predicted phases of these elements, in the same method. Most of those were relaxed by a learned potential and then loosely by DFT, which in a few left the potential's cell as it was.", "In our tests the cohesive energies of 22 transition metals missed by 0.4 eV per atom on average, and a compound carries its elements' errors in proportion.", "The states at the Fermi level are averaged over about 0.1 eV.", "A label such as F1 counts that element's sites, in the structure's order.", "The formation energy is relative to bcc K, hcp Zn, hcp Sc (ferromagnetic in r²SCAN, unlike the real metal; the moments lower that metal by about 40 meV per Sc atom) and F₂ molecules.", "Our list of phases has no other structure of this formula, so none was compared."], "caution": "Some of these results are doubtful; see the notes after them.", "values": {"formation_energy_eV_per_atom": -2.926, "energy_above_hull_meV_per_atom": 45, "cohesive_energy_eV_per_atom": 4.08, "band_gap_eV": 0.0, "states_at_fermi_level_per_eV_per_atom": 0.21, "unenhanced_sommerfeld_coefficient_mJ_per_K2_per_mol_of_atoms": 0.51, "density_g_per_cm3": 3.27, "volume_Å3_per_atom": 15.44, "magnetic_order": "none", "dimensions_of_bonding": 3, "is_polar": false, "nearest_neighbours_Å": {"Zn–F": 1.93, "Sc–F": 2.01, "K–F": 3.0}, "neighbours": {"K": "9 F (3 at 3.00, 3 at 3.30 and 3 at 3.43 Å) [6 more F at 3.62 Å]", "Zn": "6 F (4 at 1.93 and 2 at 2.03 Å) [ZnF₆ octahedron, angles 84 to 96°]", "Sc": "6 F at 2.01 Å [ScF₆ octahedron, angles 87 to 93°]", "F1": "2 Zn at 1.93 Å (137° apart) and 2 K at 3.00 and 3.43 Å", "F2": "1 Sc at 2.01 Å, 1 Zn at 2.03 Å (Sc–F–Zn 134°) and 1 K at 3.30 Å"}, "shortest_distances_of_other_pairs_Å": {"Zn–Zn": 3.6, "Zn–Sc": 3.73}, "lowest_mixture_of_other_formulas": [{"formula": "K3Zn5F15", "space_group": "P4/mbm", "share_of_atoms": 0.639, "formation_energy_eV_per_atom": -2.546, "structure_is_by_analogy": true}, {"formula": "KSc2F7", "space_group": "Cmmm", "share_of_atoms": 0.278, "formation_energy_eV_per_atom": -4.063, "structure_is_from": "the Materials Project"}, {"formula": "ZnF2", "space_group": "P4_2/mnm", "share_of_atoms": 0.083, "formation_energy_eV_per_atom": -2.591, "structure_is_from": "the Materials Project"}], "energy_above_that_mixture_meV_per_atom": 45}, "structure": {"cell": {"a": 7.203, "c": 18.558}, "sites": [["K", "6c", 0, 0, 0.3921], ["Zn", "9d", 0.5, 0, 0.5], ["Sc", "3a", 0, 0, 0], ["F", "18h", 0.133, 0.867, 0.185], ["F", "18h", 0.1352, 0.8648, 0.9409]], "relaxed_in": "r²SCAN", "before_relaxation": {"source": "a calculated one from the Alexandria database", "space_group": "R-3m", "cell": {"a": 7.326, "c": 18.806}, "sites": [["K", "6c", 0, 0, 0.3873], ["Zn", "9d", 0.5, 0, 0.5], ["Sc", "3a", 0, 0, 0], ["F", "18h", 0.1336, 0.8664, 0.1866], ["F", "18h", 0.1344, 0.8656, 0.9413]]}}, "notes_on_the_results": {"notes": ["Through its 6 F, Zn shares corners with 4 Zn (Zn–F–Zn 137°) and 2 Sc. Through its 6 F, Sc shares corners with 6 Zn. That count leaves out K.", "Weak moments appear on a coarse mesh of k-points, but the finest leaves only a net 0.23 μB in its cell of 18 atoms, which counts as a trace.", "Its Fermi level lies about 0.4 eV below a gap of about 5.4 eV, with 1 hole between them for every 18 atoms.", "By the formula's charges, its anions' p bands have holes, which r²SCAN tends to spread too far. A real crystal would probably trap those, on single anions or between two, and so have a gap."]}, "run_times": {"relaxation_and_ground_state": ["The learned potential PET-MAD, first guess at the structure, which DFT may not use (18 atoms): 14 s on 4 vCPUs (Intel Xeon).", "r²SCAN single point, 4 runs (18 atoms): from 8 s (100 k-points, light settings) to 20 s (100 k-points, spin-polarised, light settings) on 4 vCPUs (Intel Xeon), summing to 61 s.", "r²SCAN single point, 2 runs (18 atoms, 7×7×7 k-mesh): 6 s and 18 s (spin-polarised) on 16 vCPUs.", "r²SCAN relaxation (18 atoms, 5×5×5 k-mesh, spin-polarised, 7 steps): 25 s on 16 vCPUs (Intel Xeon).", "r²SCAN single point with band energies (18 atoms, 196 k-points, bands at 101 k-points): 8 s on 16 vCPUs (AMD EPYC).", "Together these used 20 vCPU-minutes."]}}